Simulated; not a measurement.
{"formula": "NbVCo", "space_group": "Amm2", "property": "orbital make-up of the electronic states", "method": {"name": "r²SCAN, with Löwdin's projections of the states", "program": "our DFT code", "known_error": "In our tests on 61 crystals, our DFT code and VASP agreed within 0.05 eV on a centre and 1 point on a share nine times in ten, but another choice of orbitals often changes a share by 10 to 60% of itself, and typically moves a centre by 0.1 eV, or by 0.3 for an early metal's d and 0.7 for a metal's p."}, "notes": ["Our DFT code projects the states on free atoms' orbitals, made orthogonal by Löwdin's method, and our own script averages over energy, so counts and shares are approximate.", "A shell's centre is the mean energy of the middle 80% of its filled states, over all its element's atoms, and its marks are the means around their 10% and 90% points. Its count includes its share of the bonds, so a formally empty shell has one too.", "Energies are from the Fermi level, and states are counted down to −12 eV, or −17 for Nb 4d and V 3d. A shell may have gaps between its marks, so its centre is a mean and needn't be a level. Weight in a distant band can pull a mark far out, and the centre too.", "Densities of states are of both spins, and are converged to about 5%, except beside narrow peaks and in dips. Those at the Fermi level are averaged over about 0.1 eV, so beside a steep edge they take in its tail.", "The rest of the states lies in shells that aren't named, such as most elements' outer s, or in no orbital, as between the atoms. Most metals' empty p shells aren't projected on, so their neighbours' counts and shares take in part of that weight.", "The remaining notes are on the crystal's structure and ground state.", "r²SCAN puts the magnetic metals Cr, Fe and Co too low in energy beside many of their compounds, so one that has been made can seem unstable, most of all where that element is among its competing phases.", "r²SCAN can give a metal moments that are too large, or that the real one lacks, and can choose the wrong order."], "values": {"filled_shells": {"Nb 4d": {"electrons_per_atom": 4.3, "centre_eV": -2.08, "lower_mark_eV": -4.2, "upper_mark_eV": -0.5}, "V 3d": {"electrons_per_atom": 4.0, "centre_eV": -1.8, "lower_mark_eV": -3.7, "upper_mark_eV": -0.5}, "Co 3d": {"electrons_per_atom": 7.7, "centre_eV": -2.55, "lower_mark_eV": -4.1, "upper_mark_eV": -0.8}}, "states_at_the_fermi_level_per_eV_per_atom": 0.86, "mean_states_per_eV_per_atom_in_ranges_from_the_fermi_level": {"−1.5 to 0 eV": 1.2, "−0.3 to 0 eV": 0.87, "0 to 0.3 eV": 0.96, "0 to 1.5 eV": 1.03}, "shares_at_the_fermi_level_percent": {"V 3d": 35, "Nb 4d": 30, "Co 3d": 28, "the rest": 8}, "states_at_the_fermi_level_per_eV_per_atom_of_its_element": {"Nb 4d": 0.77, "V 3d": 0.89, "Co 3d": 0.71}}, "structure": {"cell": {"a": 8.03, "b": 4.95, "c": 8.408}, "sites": [["Nb", "4c", 0.1951, 0, 0], ["Nb", "4c", 0.315, 0, 0.3351], ["V", "2a", 0, 0, 0.494], ["V", "2b", 0.5, 0, 0.8261], ["V", "4d", 0, 0.246, 0.2484], ["Co", "4c", 0.2543, 0, 0.6636], ["Co", "4e", 0.5, 0.2442, 0.0763]], "relaxed_in": "r²SCAN", "starting_structure": "a calculated one from the Materials Project"}, "ground_state": {"method": "r²SCAN", "program": "our DFT code", "energy_above_hull_meV_per_atom": 21, "magnetic_order": "antiferromagnetic"}, "notes_on_the_results": {"notes": ["Within 1.5 eV of the Fermi level the density of states, per eV and atom and averaged over about 0.1 eV, is highest (1.51) at −1.10 eV. Within 1.5 eV of the Fermi level it is lowest (0.84) at −0.10 eV."]}, "run_times": {"this_property": ["Our DFT code, r²SCAN single point with density of states (24 atoms, 192 k-points, 1,024-point k-mesh for the density of states, spin-polarised): 7.8 min on 16 vCPUs (AMD EPYC)."]}}